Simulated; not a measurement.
{"material": "amorphous SiO₂/largely crystalline HfO₂ with an oxide layer of 50% Ge and 50% In", "family": "dipole layers between amorphous silica and largely crystalline hafnia", "design": {"dopant": "In", "codopant": "Ge", "share": 50}, "added_cations_1e14_per_cm2": {"Ge": 3.63, "In": 3.63}, "method": "Learned potentials made this structure. NEP89 quenched the two films, and PET-MAD relaxed them, and then, with every mass set to 25 u, melted the middle of the stack at 5000 K, held it at 3200 K for 4.5 ps, cooled it to 1400 K in 9 ps and then to 100 K, and relaxed it. r²SCAN at 500 eV (PAW, Γ point, dipole correction) then relaxed it for up to 12 steps, towards 0.12 eV/Å. Atoms tagged 0 stayed where the potentials put them, and those tagged 2 moved as one body. The undoped stacks' and crystalline oxides' values were calculated beforehand in the DFT code, with the same PAW files. A threshold shift is the vacuum step of a blank, which is the same stack with a layer of HfO₂, less this stack's.", "check_against_measurements": "This method missed its check: for six elements, differences between mean shifts were 0.32 V off, where 0.25 was allowed and predicting no change gives 0.44. That supports a large change's direction, and not its size. The other quantities are unchecked. No measured shift was compared for Ge. No measured shift was compared for In.", "limits": "There is no silicon channel, gate metal or fixed charge, and the layer was put at the interface by hand. The potentials have no explicit long-range electrostatics. PET-MAD's energies favour large dipoles more than r²SCAN's do, so it probably exaggerates differences between layers. The slab's free faces can set its gap. The melt's height is fixed by an assumed volume for each oxide, which the added thickness mostly repeats.", "note": "This is one small glass. Its step scatters from glass to glass by 0.6 to 1.2 V, depending on the layer, so only the mean of many is a prediction. A state's shares are as the DFT code divides it among the atoms, and another division would give other shares.", "zero_of_the_shifts": "The blank only adds HfO₂ to HfO₂, which should shift nothing, yet its vacuum step lies 0.26 ± 0.05 V from that of the stack with no layer, for an unknown cause. So the zero of these shifts is unsure by about that much, and those from the blank were mostly more negative than the measured ones. This layer's mean shift is negative from the blank and positive from the stack with no layer, so the calculation doesn't show which way it moves a threshold.", "threshold_shift_of_all_cells_V": {"mean": -0.031, "standard_error": 0.067, "cells": 126, "mean_from_the_stack_with_no_layer": 0.234}, "r2SCAN": {"vacuum_step_hafnia_less_silica_eV": -0.574, "slab_gap_eV": 2.823, "highest_filled_state_shares": {"O": 0.94, "Si": 0.0, "Hf": 0.05, "Ge": 0.0, "In": 0.0}, "lowest_empty_state_shares": {"O": 0.56, "Si": 0.02, "Hf": 0.04, "Ge": 0.06, "In": 0.33}, "threshold_shift_V": -0.424, "largest_force_left_eV_per_angstrom": 0.044, "dopants": {"Ge": {"effective_coordination_number": 3.98, "oxygen_bond_angstrom": 1.758, "share_of_its_oxygens_on_Si": 0.27, "share_of_its_oxygens_on_Hf": 0.33}, "In": {"effective_coordination_number": 4.33, "oxygen_bond_angstrom": 2.089, "share_of_its_oxygens_on_Si": 0.2, "share_of_its_oxygens_on_Hf": 0.6}}, "Si_O_Si_bridges": 43, "oxygens_on_one_Si": 10, "O_O_bonds": 0}, "structure_from_the_learned_potentials": {"cell_angstrom": [10.5, 10.5, 29.0], "elements": "O O Si Si Si Si O Si O O O Si O O O O O O O O Si Si Si Si O O O O O O O Si O O O O O O Si O Si O O O Si Si Si Si O O Si Si Si O O O Si O O O O O O Si Si Si O O O O O O Hf O O O Hf O Hf O O Hf Hf O Hf O O O O Hf O Hf Hf O O O O O O O O O O O O O O O O Hf O O Hf Hf O Hf O O O O Hf Hf Hf O Hf Hf Hf Hf O O O O O O Hf O O O O Hf Hf O O Hf O O O O O O Ge In O Ge In O Ge In O O O O In O Ge O", "tags": "0100001111100111010100100100001000100110110110111110111110110001001100001121112222212221222111221122212121111112122221121212122112112221121121211111111111111111111111", "positions_angstrom": [[1.488, 1.186, 6.874], [3.806, 1.342, 10.056], [5.208, 3.607, 6.218], [2.001, 6.512, 8.438], [0.108, 1.765, 7.568], [2.524, 10.424, 6.648], [0.98, 3.238, 11.088], [8.157, 0.923, 11.754], [6.421, 3.946, 16.832], [3.948, 10.295, 12.313], [7.352, 2.3, 11.716], [10.142, 4.735, 7.868], [2.964, 9.984, 8.166], [9.975, 8.983, 10.401], [4.767, 9.454, 10.028], [7.871, 0.207, 13.221], [0.076, 7.246, 5.074], [7.362, 8.828, 14.764], [6.92, 10.474, 6.086], [6.172, 8.86, 12.37], [5.449, 0.636, 6.42], [6.545, 5.991, 6.359], [7.695, 3.862, 15.84], [3.738, 6.014, 6.082], [5.057, 3.62, 7.834], [6.573, 3.765, 9.815], [7.717, 6.801, 5.603], [5.443, 2.107, 5.741], [2.614, 6.814, 5.25], [1.752, 9.341, 5.716], [2.414, 6.961, 9.914], [5.653, 4.68, 8.897], [9.348, 0.839, 7.059], [1.266, 7.563, 7.442], [8.806, 8.248, 12.618], [9.539, 5.99, 7.047], [3.376, 6.123, 7.668], [4.155, 7.512, 11.699], [8.838, 5.927, 10.389], [9.103, 8.836, 6.189], [4.77, 9.005, 11.589], [0.207, 1.657, 9.172], [10.342, 3.314, 7.088], [9.705, 1.303, 11.608], [6.918, 3.842, 11.393], [9.23, 7.217, 6.003], [3.19, 1.049, 11.536], [7.55, 9.074, 13.196], [4.63, 5.473, 9.906], [9.18, 4.839, 9.205], [0.493, 1.714, 10.76], [4.172, 0.146, 9.045], [3.568, 6.263, 10.838], [8.038, 5.035, 11.486], [10.164, 6.493, 11.166], [2.886, 5.251, 11.909], [10.183, 8.02, 11.744], [7.96, 9.428, 8.283], [1.642, 0.673, 11.255], [7.762, 10.233, 10.687], [6.523, 4.466, 5.792], [3.907, 4.44, 5.655], [3.986, 0.092, 5.9], [8.424, 8.988, 9.79], [1.427, 7.761, 5.826], [8.323, 10.082, 6.857], [8.055, 7.361, 9.938], [5.545, 0.097, 16.035], [5.176, 6.732, 5.892], [1.083, 5.178, 8.478], [6.45, 5.825, 8.01], [5.37, 0.556, 8.039], [7.657, 1.598, 19.692], [6.024, 5.788, 20.196], [7.527, 4.282, 22.104], [3.908, 5.516, 17.728], [7.139, 7.24, 16.149], [9.25, 5.642, 20.272], [7.528, 8.063, 23.483], [0.532, 6.816, 21.901], [4.028, 4.288, 22.113], [5.778, 5.398, 22.387], [4.026, 8.066, 23.488], [9.192, 0.353, 20.266], [5.778, 0.154, 22.395], [0.528, 4.287, 22.113], [9.277, 1.517, 23.875], [2.123, 8.074, 17.404], [2.277, 1.522, 23.883], [4.027, 2.818, 23.507], [5.778, 1.519, 23.873], [0.484, 1.185, 19.715], [7.592, 7.156, 19.818], [1.711, 4.025, 16.539], [2.278, 9.214, 23.92], [2.278, 3.966, 23.926], [7.28, 3.528, 19.309], [4.326, 3.324, 19.084], [9.274, 3.962, 23.925], [0.53, 9.541, 22.103], [4.02, 1.569, 21.92], [5.752, 0.784, 20.09], [2.276, 6.772, 23.866], [9.283, 7.1, 16.219], [7.526, 1.564, 21.918], [2.372, 1.478, 15.317], [7.154, 0.9, 17.878], [7.682, 2.391, 15.177], [5.35, 6.676, 15.112], [5.675, 4.752, 18.505], [9.364, 0.285, 16.471], [4.016, 6.817, 21.902], [9.865, 8.982, 17.088], [0.53, 8.064, 23.488], [5.78, 9.21, 23.915], [2.278, 0.16, 22.4], [7.528, 9.537, 22.096], [0.988, 8.246, 12.671], [9.649, 2.635, 19.184], [4.026, 9.541, 22.103], [7.594, 0.501, 15.803], [0.527, 2.817, 23.507], [3.853, 1.496, 19.793], [9.279, 6.767, 23.855], [9.012, 4.433, 18.65], [9.278, 5.398, 22.387], [2.277, 5.404, 22.392], [5.901, 9.701, 18.122], [7.514, 5.172, 14.881], [5.781, 3.964, 23.926], [3.139, 8.729, 14.674], [2.095, 5.363, 20.212], [5.776, 6.77, 23.853], [0.529, 1.569, 21.92], [7.528, 2.815, 23.503], [1.986, 2.464, 19.091], [0.362, 9.095, 15.32], [9.276, 9.207, 23.913], [0.798, 10.197, 18.325], [0.627, 6.848, 19.821], [9.279, 0.154, 22.396], [9.578, 7.934, 19.044], [7.526, 6.811, 21.899], [2.419, 4.361, 18.526], [7.462, 6.051, 18.057], [0.454, 5.397, 18.256], [3.824, 10.282, 18.434], [1.751, 6.545, 15.034], [4.142, 3.683, 15.018], [2.021, 8.232, 20.026], [1.458, 8.19, 14.396], [3.8, 0.124, 15.065], [5.682, 4.243, 12.298], [2.317, 9.28, 18.683], [0.218, 5.579, 16.084], [6.504, 8.732, 19.705], [2.144, 3.74, 12.289], [5.5, 4.91, 14.156], [7.729, 8.941, 17.219], [1.442, 3.804, 13.876], [9.142, 4.136, 16.609], [3.311, 2.397, 12.406], [3.67, 7.144, 16.295], [5.413, 7.972, 17.225], [2.515, 3.209, 15.19], [2.274, 0.335, 20.358]]}, "structure_after_r2SCAN": {"cell_angstrom": [10.5, 10.5, 29.0], "elements": "O O Si Si Si Si O Si O O O Si O O O O O O O O Si Si Si Si O O O O O O O Si O O O O O O Si O Si O O O Si Si Si Si O O Si Si Si O O O Si O O O O O O Si Si Si O O O O O O Hf O O O Hf O Hf O O Hf Hf O Hf O O O O Hf O Hf Hf O O O O O O O O O O O O O O O O Hf O O Hf Hf O Hf O O O O Hf Hf Hf O Hf Hf Hf Hf O O O O O O Hf O O O O Hf Hf O O Hf O O O O O O Ge In O Ge In O Ge In O O O O In O Ge O", "tags": "0100001111100111010100100100001000100110110110111110111110110001001100001121112222212221222111221122212121111112122221121212122112112221121121211111111111111111111111", "positions_angstrom": [[1.488, 1.186, 6.874], [3.813, 1.342, 10.054], [5.208, 3.607, 6.218], [2.001, 6.512, 8.438], [0.108, 1.765, 7.568], [2.524, 10.424, 6.648], [0.985, 3.213, 11.034], [8.159, 0.923, 11.735], [6.248, 3.974, 16.702], [3.935, 10.271, 12.284], [7.372, 2.305, 11.695], [10.142, 4.735, 7.868], [2.964, 9.984, 8.166], [9.969, 8.967, 10.351], [4.746, 9.431, 10.0], [7.835, 0.196, 13.187], [0.076, 7.246, 5.074], [7.242, 8.802, 14.685], [6.92, 10.474, 6.086], [6.179, 8.842, 12.267], [5.449, 0.636, 6.42], [6.545, 5.991, 6.359], [7.55, 3.882, 15.738], [3.738, 6.014, 6.082], [5.057, 3.62, 7.834], [6.564, 3.76, 9.816], [7.717, 6.801, 5.603], [5.443, 2.107, 5.741], [2.614, 6.814, 5.25], [1.752, 9.341, 5.716], [2.403, 6.946, 9.919], [5.653, 4.68, 8.897], [9.348, 0.839, 7.059], [1.266, 7.563, 7.442], [8.792, 8.253, 12.576], [9.539, 5.99, 7.047], [3.376, 6.123, 7.668], [4.142, 7.491, 11.694], [8.808, 5.919, 10.376], [9.103, 8.836, 6.189], [4.746, 8.984, 11.56], [0.185, 1.629, 9.163], [10.342, 3.314, 7.088], [9.714, 1.28, 11.611], [6.894, 3.836, 11.4], [9.23, 7.217, 6.003], [3.177, 1.025, 11.521], [7.52, 9.062, 13.141], [4.624, 5.469, 9.901], [9.17, 4.833, 9.196], [0.49, 1.688, 10.744], [4.172, 0.146, 9.045], [3.558, 6.242, 10.841], [7.996, 5.048, 11.475], [10.138, 6.479, 11.142], [2.886, 5.219, 11.908], [10.162, 8.013, 11.697], [7.96, 9.428, 8.283], [1.637, 0.64, 11.22], [7.772, 10.244, 10.658], [6.523, 4.466, 5.792], [3.907, 4.44, 5.655], [3.986, 0.092, 5.9], [8.411, 8.98, 9.78], [1.427, 7.761, 5.826], [8.323, 10.082, 6.857], [8.033, 7.355, 9.922], [5.405, 0.102, 15.946], [5.176, 6.732, 5.892], [1.083, 5.178, 8.478], [6.45, 5.825, 8.01], [5.37, 0.556, 8.039], [7.47, 1.638, 19.608], [5.832, 5.811, 20.085], [7.328, 4.329, 22.005], [3.722, 5.526, 17.639], [6.966, 7.245, 16.076], [9.056, 5.672, 20.172], [7.328, 8.11, 23.384], [0.333, 6.863, 21.803], [3.828, 4.335, 22.015], [5.579, 5.446, 22.288], [3.826, 8.113, 23.39], [9.001, 0.388, 20.172], [5.578, 0.201, 22.297], [0.328, 4.334, 22.014], [9.078, 1.564, 23.777], [1.924, 8.114, 17.3], [2.077, 1.569, 23.784], [3.828, 2.865, 23.408], [5.578, 1.566, 23.774], [0.289, 1.227, 19.628], [7.395, 7.176, 19.726], [1.527, 4.033, 16.477], [2.078, 9.261, 23.821], [2.078, 4.013, 23.827], [7.084, 3.558, 19.193], [4.137, 3.356, 19.002], [9.074, 4.009, 23.826], [0.331, 9.588, 22.004], [3.82, 1.616, 21.821], [5.563, 0.81, 19.98], [2.077, 6.819, 23.768], [9.113, 7.112, 16.148], [7.327, 1.611, 21.819], [2.149, 1.448, 15.325], [7.006, 0.918, 17.793], [7.525, 2.418, 15.062], [5.184, 6.626, 15.078], [5.493, 4.761, 18.407], [9.202, 0.301, 16.351], [3.816, 6.864, 21.804], [9.693, 9.006, 16.992], [0.33, 8.111, 23.389], [5.58, 9.257, 23.816], [2.078, 0.207, 22.302], [7.328, 9.584, 21.998], [0.971, 8.249, 12.602], [9.446, 2.673, 19.116], [3.826, 9.588, 22.004], [7.433, 0.536, 15.71], [0.328, 2.864, 23.409], [3.66, 1.529, 19.704], [9.079, 6.814, 23.756], [8.825, 4.462, 18.562], [9.078, 5.445, 22.288], [2.078, 5.451, 22.293], [5.738, 9.728, 18.044], [7.382, 5.197, 14.789], [5.581, 4.011, 23.827], [3.004, 8.749, 14.634], [1.898, 5.408, 20.122], [5.576, 6.817, 23.755], [0.33, 1.616, 21.822], [7.328, 2.862, 23.405], [1.799, 2.508, 19.038], [0.184, 9.09, 15.206], [9.077, 9.254, 23.814], [0.599, 10.238, 18.225], [0.438, 6.889, 19.731], [9.08, 0.201, 22.297], [9.39, 7.961, 18.946], [7.326, 6.858, 21.8], [2.235, 4.39, 18.456], [7.278, 6.066, 17.959], [0.273, 5.434, 18.166], [3.628, 10.32, 18.313], [1.6, 6.544, 14.966], [3.962, 3.572, 14.947], [1.827, 8.274, 19.917], [1.337, 8.194, 14.345], [3.617, 0.141, 15.086], [5.647, 4.189, 12.306], [2.12, 9.326, 18.575], [0.042, 5.6, 16.003], [6.308, 8.749, 19.628], [2.115, 3.712, 12.265], [5.332, 4.837, 14.164], [7.554, 8.962, 17.14], [1.312, 3.772, 13.799], [8.983, 4.134, 16.529], [3.267, 2.36, 12.41], [3.501, 7.161, 16.244], [5.241, 8.004, 17.138], [2.314, 3.173, 15.159], [2.079, 0.359, 20.249]]}, "run_times": ["melt and quench of 2 cells with the learned potential PET-MAD, 64 runs (166 atoms): 2,093 to 8,731 s each on 4 vCPUs (AMD EPYC, Intel Xeon).", "r²SCAN relaxation, 128 runs (166 atoms): 123 to 1,197 s each on 16 vCPUs (AMD EPYC, Intel Xeon).", "HSE06 single point, 4 runs (166 atoms): 577 to 977 s each on 16 vCPUs (AMD EPYC, Intel Xeon)."]}